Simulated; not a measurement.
{"formula": "AuZr4S8", "space_group": "F-43m", "property": "electric field gradients and quadrupole couplings", "method": {"name": "r²SCAN", "program": "dft", "known_error": "In our tests on 74 crystals, 83 quadrupole couplings of various elements lay typically 10% from the measured ones, and within 25% four times in five, though small ones can be far off."}, "notes": ["The gradients are for atoms at rest. Vzz is the tensor's principal value of largest size. A coupling is the size of eQVzz/h, for the isotope's tabulated quadrupole moment Q (Stone, IAEA, INDC(NDS)-0833, 2021). A site's number counts its element's sites in the structure's order.", "Spin–orbit coupling is left out, which can move the gradients at and beside Au. In our tests it moved some heavy elements' by next to nothing, and Bi's in Bi₂Se₃ by over half."], "caution": "Some of these results are doubtful; see the notes after them.", "values": {"sites": {"Au": {"Vzz_1e21_V_per_m2": 0.0}, "Zr": {"Vzz_1e21_V_per_m2": 0.47, "asymmetry": 0.0, "isotope": "91Zr", "quadrupole_coupling_size_MHz": 2.0, "highest_NQR_line_MHz": 0.599}, "S1": {"Vzz_1e21_V_per_m2": 4.7, "asymmetry": 0.0, "Vzz_axis": "along ⟨111⟩ (towards a neighbouring Au)", "isotope": "33S", "quadrupole_coupling_size_MHz": 7.88, "highest_NQR_line_MHz": 3.94}, "S2": {"Vzz_1e21_V_per_m2": -0.63, "asymmetry": 0.0, "Vzz_axis": "along ⟨111⟩", "isotope": "33S", "quadrupole_coupling_size_MHz": 1.05, "highest_NQR_line_MHz": 0.526}}}, "structure": {"cell": {"a": 10.595}, "sites": [["Au", "4a", 0, 0, 0], ["Zr", "16e", 0.3778, 0.3778, 0.3778], ["S", "16e", 0.1331, 0.1331, 0.1331], ["S", "16e", 0.6198, 0.6198, 0.6198]], "relaxed_in": "r²SCAN", "starting_structure": "a guess, made by putting other elements into another crystal's structure, and relaxing or resizing it with learned potentials"}, "ground_state": {"method": "r²SCAN", "program": "dft", "energy_above_hull_meV_per_atom": 70, "magnetic_order": "none"}, "notes_on_the_results": {"notes": ["By Löwdin's projections, S1's p orbital along the axis of Vzz holds 1.55 electrons, and the two across it 1.59 each on average; S2's p orbital along the axis of Vzz holds 1.56 electrons, and the two across it 1.54 each on average. These counts move charge from anions to cations, so they compare only between sites with like neighbours, and to about 0.03 electron. In our tests an imbalance of under 0.2 electron followed the gradient poorly.", "At Zr, a coarser mesh of k-points may change the gradient by up to a quarter, or by 0.04 × 10²¹ V/m² where it is small.", "The remaining notes are on the crystal's structure and ground state.", "The ground state's Fermi level lies about 0.6 eV above a gap of about 0.6 eV, with 1 electron between them for every 13 atoms."]}, "run_times": {"this_property": ["r²SCAN single point with electric field gradients, 2 runs (13 atoms): 12 s (7×7×7 k-mesh) and 25 s (9×9×9 k-mesh) on 4 vCPUs (AMD EPYC).", "r²SCAN single point (13 atoms, 7×7×7 k-mesh): 21 s on 4 vCPUs (AMD EPYC).", "Together these used 3.9 vCPU-minutes."]}}